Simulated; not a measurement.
{"formula": "Mn5Si2O10", "space_group": "P2_1/c", "property": "effective masses", "method": {"name": "r²SCAN+U without spin–orbit coupling or phonons, as the bare bands' conductivity masses, averaged over each edge's carriers at 300 K", "program": "The DFT code and BoltzTraP2 26.3.1"}, "notes": ["A carrier's mass is the harmonic mean over directions.", "The distance to the next band is the least at one k-point, among the states within 0.1 eV of the edge.", "The moments are held in their order, which a real crystal may have lost at 300 K. Another order, even of nearly the same energy, can halve or double a heavy mass.", "These masses can depend strongly on the U, and with the same U two codes differed by a quarter in one of our tests. Real carriers in such a crystal may hop as small polarons, which are left out.", "Coordinates of k are in the reciprocal axes of the conventional cell.", "The remaining notes are on the crystal's structure and ground state.", "In our tests on oxides, the gap in r²SCAN with a U missed measured ones by 0.5 eV on average, and was about as often too wide as too narrow.", "r²SCAN+U can choose the wrong magnetic order, or give one to a crystal that really has none."], "caution": "Some of these results are doubtful; see the notes after them.", "structure": {"cell": {"a": 7.916, "b": 4.814, "c": 10.533, "beta": 107.04}, "sites": [["Mn", "2a", 0, 0, 0], ["Mn", "4e", 0.208, 0.0287, 0.3317], ["Mn", "4e", 0.4266, 0.0175, 0.104], ["Si", "4e", 0.2114, 0.5784, 0.141], ["O", "4e", 0.0421, 0.7112, 0.1779], ["O", "4e", 0.1967, 0.7077, 0.9946], ["O", "4e", 0.2253, 0.2402, 0.1423], ["O", "4e", 0.3842, 0.7391, 0.2401], ["O", "4e", 0.4032, 0.1973, 0.9415]], "relaxed_in": "r²SCAN+U (U = 1.7 eV on Mn)", "starting_structure": "a calculated one from the Materials Project"}, "values": {"electron_mass_mₑ": 10, "electron_masses_by_direction_mₑ": {"at 8° from c": 8.1, "along b": 9.3, "at 8° from the normal to the bc plane": 17}, "electron_density_of_states_mass_mₑ": 6.4, "effective_density_of_conduction_states_at_300_K_per_cm3": 4.1e+20, "conduction_bottom_at": "zone-boundary point k = (0.5, 0.5, 0)", "distance_to_the_next_conduction_band_of_its_spin_eV": 0.01, "hole_mass_mₑ": 9.4, "hole_masses_by_direction_mₑ": {"along b": 5.3, "along c": 8.9, "normal to the bc plane": 48}, "hole_density_of_states_mass_mₑ": 12, "effective_density_of_valence_states_at_300_K_per_cm3": 1e+21, "valence_top_at": "zone-boundary point k = (0.5, 0.5, 0)", "distance_to_the_next_valence_band_of_its_spin_eV": 0.0}, "ground_state": {"method": "r²SCAN+U", "program": "dft", "energy_above_hull_meV_per_atom": 32, "magnetic_order": "antiferromagnetic"}, "notes_on_the_results": {"notes": ["The gap of these bands, 1.61 eV, is well under HSE06's, 2.86, but HSE06 can overstate the gaps of such compounds, so either may be the nearer.", "The remaining notes are on the crystal's structure and ground state.", "In its magnetic order, a distortion shifts atoms by up to 0.01 Å, which is averaged out in the structure that is given."], "on_the_method": {"known_error": "We have no test on magnets or on bands as narrow as its electrons' and holes', whose masses depend strongly on the functional and the U, and whose real carriers often hop as small polarons."}}, "run_times": {"this_property": ["r²SCAN+U single point with band energies, 5 runs (34 atoms, 96 k-points, spin-polarised): from 2.0 min (bands at 74 k-points) to 7.8 min (bands at 320 k-points) on 16 vCPUs (AMD EPYC), summing to 23 min.", "BoltzTraP2, band interpolation and Boltzmann transport (34 atoms, 14 bands, 554 irreducible k-points): 7 s on 4 vCPUs (AMD EPYC).", "Together these used 6.0 vCPU-hours."]}}